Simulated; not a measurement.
{"formula": "La2Pd6P", "space_group": "R-3m", "property": "plasma frequency and Fermi velocity", "method": {"name": "r²SCAN", "program": "The DFT code and BoltzTraP2 26.3.1", "known_error": "In our tests on 28 metals, its plasma frequencies missed the measured ones by 13% in the median and were mostly too high, most of all in the magnets Fe and FeSn, at 1.7 and 2.6 times the measured."}, "notes": ["BoltzTraP2 interpolated the bands from 366 irreducible k-points. The sums over the Fermi surface are at 300 K, without spin–orbit coupling. The plasma frequency is Drude's, unscreened. All electrons are taken to have one mean free path λ, which isn't calculated. Correlations that make electrons heavier are left out."], "structure": {"cell": {"a": 5.811, "c": 17.119}, "sites": [["La", "6c", 0, 0, 0.2669], ["Pd", "18h", 0.1638, 0.8362, 0.566], ["P", "3a", 0, 0, 0]], "relaxed_in": "r²SCAN", "starting_structure": "a calculated one from the Alexandria database"}, "values": {"plasma_frequency_eV": 3.52, "rms_fermi_velocity_1e5_m_per_s": 4.0, "resistivity_times_mean_free_path_1e-16_ohm_m2": 17.4, "lowest_plasma_frequency_eV": 3.19, "highest_plasma_frequency_eV": 4.1, "resistivity_times_mean_free_path_along_best_axis_1e-16_ohm_m2": 14.3, "resistivity_times_mean_free_path_along_worst_axis_1e-16_ohm_m2": 19.6}, "ground_state": {"method": "r²SCAN", "program": "dft", "energy_above_hull_meV_per_atom": 28, "magnetic_order": "none"}, "notes_on_the_results": {"notes": ["The plasma frequency is 3.19 eV in the ab plane and 4.10 along c, with a root mean square of 3.52. On their own k-mesh, these sums have 0.55 states per eV and atom at the Fermi level.", "The resistivity times λ is 19.6 × 10⁻¹⁶ Ω m² in the ab plane and 14.3 along c, with a harmonic mean of 17.4."]}, "run_times": {"this_property": ["r²SCAN single point with band energies (9 atoms, 320 k-points, bands at 55 k-points): 19 s on 4 vCPUs (AMD EPYC).", "r²SCAN single point with band energies, 4 runs (9 atoms, 320 k-points): from 12 s (bands at 320 k-points) to 16 s (bands at 366 k-points) on 16 vCPUs (AMD EPYC), summing to 55 s.", "BoltzTraP2, band interpolation and Boltzmann transport, 3 runs (9 atoms, 4 bands): from 4 s (55 irreducible k-points) to 6 s (366 irreducible k-points) on 4 vCPUs (AMD EPYC), summing to 15 s.", "Together these used 17 vCPU-minutes."]}}